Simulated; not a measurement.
{"formula": "MgSO4·H2O", "space_group": "C2/c", "property": "electronic permittivity and Born charges", "method": {"name": "HSE06 perturbation theory, with the ions held, on the structure from r²SCAN", "program": "dft", "known_error": "In our tests of HSE06 on 19 crystals without moments, the electronic permittivity was typically 2% from the measured one, and at worst 35% too low, but no tested crystal was molecular or hydrogen-bonded."}, "notes": ["The indices and the reflectance, at normal incidence, hold well below the gap and above the vibrations, and the polarisability is by Clausius and Mossotti's relation. A single permittivity is a mean over directions, and the single index and the reflectance follow from the mean electronic permittivity. The principal indices are listed lowest first, and the birefringence is their spread.", "Tensors have x along a and y in the plane of a and b, and a Born tensor is that of the atom at its site's listed position, with a row for each direction of the field. An element's sites are numbered in the structure's order.", "The structure's stability wasn't tested in HSE06.", "The remaining notes are on the crystal's structure and ground state.", "The gap in r²SCAN is typically 20 to 30% too narrow, by our tests."], "values": {"electronic_permittivity": 2.34, "refractive_index": 1.53, "principal_refractive_indices": [1.503, 1.511, 1.575], "birefringence": 0.072, "reflectance_below_the_gap": 0.044, "electronic_polarisability_Å3_per_formula_unit": 6.56, "electronic_permittivity_tensor": [[2.47, 0, -0.05], [0, 2.28, 0], [-0.05, 0, 2.27]], "born_charges_e": [{"site": "Mg", "mean": 2.23, "tensor": [[2.17, -0.27, 0.03], [-0.28, 2.31, -0.08], [-0.32, -0.11, 2.21]]}, {"site": "H", "mean": 0.66, "tensor": [[1.15, -0.31, -0.16], [-0.17, 0.42, 0.05], [-0.07, 0.01, 0.42]]}, {"site": "S", "mean": 3.51, "tensor": [[3.76, 0, -0.18], [0, 3.34, 0], [-0.07, 0, 3.43]]}, {"site": "O1", "mean": -1.17, "tensor": [[-1.58, 0, 0.05], [0, -0.86, 0], [-0.02, 0, -1.08]]}, {"site": "O2", "mean": -1.42, "tensor": [[-1.47, 0.41, 0.52], [0.41, -1.32, -0.45], [0.52, -0.45, -1.47]]}, {"site": "O3", "mean": -1.53, "tensor": [[-1.86, 0.43, -0.31], [0.35, -1.49, 0.45], [-0.26, 0.46, -1.23]]}]}, "measured": ["Measured: refractive index 1.53 (kieserite, at 589 nm, single value).", "Measured: refractive index 1.523 (monoclinic, single value listed).", "Measured: size of the birefringence 0.064 (kieserite, at 589 nm).", "Measured: size of the birefringence 0.064 (kieserite, single crystal, n_gamma - n_alpha, no detectable change up to about 40 deg below decomposition)."], "structure": {"cell": {"a": 6.783, "b": 7.775, "c": 7.507, "beta": 116.09}, "sites": [["Mg", "4c", 0.25, 0.25, 0], ["H", "8f", 0.0875, 0.0439, 0.7057], ["S", "4e", 0, 0.4113, 0.25], ["O", "4e", 0, 0.8812, 0.25], ["O", "8f", 0.0259, 0.3037, 0.1013], ["O", "8f", 0.1972, 0.477, 0.8466]], "relaxed_in": "r²SCAN", "starting_structure": "a measured one from the Crystallography Open Database"}, "ground_state": {"method": "r²SCAN", "program": "dft", "energy_above_hull_meV_per_atom": 0, "magnetic_order": "none"}, "run_times": {"this_property": ["HSE06 single point (18 atoms, 16 k-points): 7 s on 16 vCPUs (AMD EPYC).", "HSE06 DFPT permittivity and Born charges with their ground state (18 atoms, 16 k-points, further k-points of its own for the field's response): 30 s on 16 vCPUs (AMD EPYC).", "Together these used 9.9 vCPU-minutes."]}}